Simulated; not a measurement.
{"formula": "TbBi2O4Br", "space_group": "P4/mmm", "property": "point defect", "of": {"defect": "Tb vacancy"}, "method": {"name": "DD-RSH-CAM supercell at one k-point, with the atoms held where r²SCAN left them after a search in PBEsol, and corrected for its size", "program": "VASP 6.6.1, with our DFT code for the band gap and the permittivities, and pydefect 0.10.1 for the correction"}, "notes": ["Charges from +3 to −3 were calculated, in a supercell of 64 atoms whose images lie 11.0 Å apart. There, at one mean-value k-point, away from Γ, VASP relaxed 47 defect structures with PBEsol, and then, with r²SCAN, the best at each charge that the defect held. A relaxation stops, often at its first step in the second functional, once it is predicted to gain under 4 meV more in the first or 8 meV in the second, and that gain is counted. One that runs out of steps may have up to 50 meV left. The size correction (after Kumagai and Oba) uses a static permittivity of 16 to 28 by axis.", "At a charge of −1 or above, the vacancy's holes can bond the anions around it in many ways. So further starting structures brought those anions together, or moved one towards the empty site. The most promising new structures, if any, were also relaxed in r²SCAN, and count where it finds them clearly lower. A still lower one isn't ruled out. A real Tb ion may take a hole itself, and turn tetravalent, so a state or level that has holes on other atoms may not be real.", "Each charge's spin was chosen at a k-point that splits degenerate levels, and in PBEsol unless another came close there, so a higher one may be the true one. Only the nearest neighbours are listed, so longer bonds may be left out.", "The remaining notes are on the crystal's structure and ground state.", "Tb is calculated as trivalent, with its 4f electrons held in the core, so their moment and levels are left out. Its PAW file is pslibrary's, regenerated with an added f projector that was set by agreement with VASP.", "Tb's filled 4f level can really lie above the anions' bands, and narrow the gap greatly.", "The gap in r²SCAN is typically 20 to 30% too narrow, by our tests.", "With spin–orbit coupling a gap in r²SCAN is usually too narrow, so it needn't be nearer the real one than the gap without.", "The ground state's values with spin–orbit coupling are our DFT code's without it, plus the changes that VASP finds in r²SCAN, since our DFT code can't add it with our PAW files that hold 4f electrons in the core."], "caution": "Some of these results are doubtful; see the notes after them.", "values": {"host_band_gap_eV": 2.84, "stable_charges": null, "transition_levels": [{"charges": "+3/+2", "above_valence_band_eV": null, "below_conduction_band_eV": null}, {"charges": "+2/+1", "above_valence_band_eV": 0.5, "below_conduction_band_eV": 2.34}, {"charges": "+1/0", "above_valence_band_eV": null, "below_conduction_band_eV": null}, {"charges": "0/-3", "above_valence_band_eV": null, "below_conduction_band_eV": null}]}, "structure": {"cell": {"a": 3.886, "c": 9.265}, "sites": [["Tb", "1a", 0, 0, 0], ["Bi", "2h", 0.5, 0.5, 0.2683], ["O", "4i", 0, 0.5, 0.1497], ["Br", "1b", 0, 0, 0.5]], "relaxed_in": "r²SCAN", "starting_structure": "a measured one from the Crystallography Open Database"}, "ground_state": {"method": "r²SCAN", "program": "our DFT code", "energy_above_hull_meV_per_atom": 0, "magnetic_order_without_4f_moments": "none"}, "notes_on_the_results": {"notes": ["VASP then ran DD-RSH-CAM on seven of the defect's structures and on the perfect cell, with the atoms held. Those are the states that were stable in r²SCAN or might become so. The valence-band top is the perfect cell's highest level, moved by r²SCAN's step from its k-point to the true top, and the gap of 2.8 eV is DD-RSH-CAM's by our DFT code. These values leave out spin–orbit coupling, which narrows the ground state's gap by 0.18 eV. The 4f electrons of Tb are held in the core, so any band edge, level or trapping that they would bring is left out. DD-RSH-CAM's share of exact exchange falls from 100% at short range to 19% at long range, which is the inverse of the crystal's electronic permittivity, and is half way between at 0.4 Å.", "A hybrid can put a charge's structures and spins in another order than r²SCAN does, and tends to favour bonds between anions. So any other one that r²SCAN had relaxed was to be repeated too, if by r²SCAN's differences of energy it would come within 0.2 eV of being stable in DD-RSH-CAM, within 0.5 eV at a charge that DD-RSH-CAM hadn't yet run, or within 0.8 eV where it has more such bonds than r²SCAN's choice. That added four runs, at a charge of +3 and +1. By those, the charge of +3 comes out stable too.", "The level (+2/+1) lies 0.50 eV above the valence-band top and 2.34 eV below the conduction-band bottom.", "At a charge of −3, its 8 nearest O (at first 2.39 Å away) move about 0.15 Å outwards. At a charge of 0, with one unpaired electron and 66% of the atoms' spin on one O, one O atom nearby moves 1.4 Å, and then has 1 O at 1.37 Å. At a charge of +1, with two unpaired electrons and 88% of the atoms' spin on two O, its 8 nearest O (at first 2.39 Å away) move by up to 0.2 Å outwards and 0.8 Å inwards, and two O have formed a bond of 1.25 Å. At a charge of +2, with one unpaired electron and 78% of the atoms' spin on two O, one O atom nearby moves 1.7 Å towards the site, and then has 2 O at 1.37 Å, while one other O atom moves 1.1 Å. At a charge of +3, one O atom nearby moves 1.7 Å towards the site, and then has 2 O at 1.40 to 1.49 Å, while 2 other O atoms move 0.9 to 1.4 Å, and 4 atoms have between them formed 3 O–O bonds of 1.40 to 1.49 Å.", "At a charge of +1, DD-RSH-CAM leaves a force of 4.0 eV/Å, net of any in the perfect cell, on an atom, so that state might gain up to some tenths of an eV by relaxing. With self-interaction taken out, the study in r²SCAN traps a hole 0.94 eV from the valence-band top, at a charge of −2. Methods can differ by half an eV or more on such a carrier, even on one structure.", "Where this defect's charge is +3 or +2, an atom has left its site, or a carrier lies some way off, so the defect has no clear centre. The size correction's point charge is then put at whichever of several places, among the defect's parts, makes the correction largest. One point charge describes so extended a defect only roughly, so those energies and their levels are less sure.", "These further numbers aren't settled. Another state at a charge of +3 isn't counted, since a carrier is held only weakly or loosely, and a distortion that wasn't calculated might trap it. If it is counted, then by DD-RSH-CAM's own states, at +3, +2, +1, 0, −1, −2 and −3, the uncounted state at a charge of +3 misses being stable by 0.19 eV.", "The study in r²SCAN has these doubts, which the hybrid hasn't tested. With the Fermi level at the valence-band top, Bi on Tb's site and a distant vacancy of Bi together may cost less, so there this vacancy may turn into such a pair.", "The charge +2 is stable by only 0.09 eV, which is within this method's error, so it may not be stable at all. In our tests on nine oxides of Zn, Cd or main-group metals, DD-RSH-CAM's gap was always wider than the measured one, by 0.7 eV on average. So this gap may be too wide, and levels may lie nearer one edge or both than is given.", "Separate calculations, on this crystal or similar ones, suggest that, at a charge of +3, +2, +1, 0, −1, −2 or −3, the vacancy may have a lower structure than this search found, in which an atom of another element has left its own site for the empty one. So the values that this is estimated to change most aren't given, and others may be off by some tenths of an eV. The other values and notes are for the structures that were found, which may persist behind a barrier that wasn't calculated.", "The remaining notes are on the crystal's structure and ground state.", "The ground state's band edges weren't searched for again with spin–orbit coupling, so its gap with that may be too wide."], "on_the_method": {"known_error": "This sort of defect wasn't checked systematically, but donors' levels deeper than 0.1 eV were 0.4 eV from measured ones on average, and anion vacancies' 0.2 eV."}}, "run_times": {"this_property": ["Our DFT code, r²SCAN DFPT permittivity and Born charges with their ground state (8 atoms, 100 k-points, 400-point k-mesh for the field's response in a reduced basis, 1,176-point k-mesh for the sum of the electric susceptibility): 2.1 min on 4 vCPUs (AMD EPYC).", "Our DFT code, RPA@r²SCAN dielectric matrix at one q-point with its ground state (8 atoms, 4 k-points, 1,256 empty bands, 150 eV screening cutoff): 25 s on 16 vCPUs (Intel Xeon).", "Our DFT code, DD-RSH-CAM single point (8 atoms, 72 k-points): 39 s on 16 vCPUs (Intel Xeon).", "Our DFT code, DD-RSH-CAM's screened stand-in single point with band energies (8 atoms, 72 k-points, bands at 2 k-points): 68 s on 16 vCPUs (Intel Xeon).", "Our DFT code, r²SCAN single point, 2 runs (8 atoms): 11 s (72 k-points) and 13 s (256 k-points) on 4 vCPUs (Intel Xeon).", "Our DFT code, HSE06 single point with band energies (8 atoms, 72 k-points, bands at 2 k-points): 33 s on 16 vCPUs (Intel Xeon).", "Our DFT code, r²SCAN single point with band energies (8 atoms, 128 k-points, bands at 4 k-points): 14 s on 4 vCPUs (Intel Xeon).", "Our DFT code, r²SCAN DFPT Γ-point phonons, permittivity and Born charges with their ground state (8 atoms, 100 k-points, 400-point k-mesh for the field's response in a reduced basis, 1,176-point k-mesh for the sum of the electric susceptibility): 80 s on 16 vCPUs (AMD EPYC).", "pydefect, finite-size charge corrections, 70 runs: 1 to 4 s each on 4 vCPUs, summing to 3.1 min.", "Its runs, timed or not, include those on the perfect crystal, and the semilocal search for the defect's structures."]}}